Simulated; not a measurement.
{"formula": "SmFeB4", "space_group": "Pbam", "property": "Bader charges", "method": {"name": "r²SCAN, with Bader's analysis of the density", "program": "our DFT code", "known_error": "In our tests on ten compounds of lanthanides with 4f in the core, our DFT code's charge on the lanthanide was 0.03 to 0.08 e higher than VASP's, and no other element's differed by more."}, "notes": ["A Bader charge is not an oxidation state: in a salt it's usually smaller, and in an alloy it also counts how the atoms share the space.", "Our own script averages the atoms' charges, and gives any maximum of the density on a bond between two like atoms of a non-metal or metalloid to those atoms.", "Electrons between the atoms, as in an electride, count as an atom's unless the density has a maximum there.", "The remaining notes are on the crystal's structure and ground state.", "A real form can lie above another if it is made at high pressure or temperature. DFT can also misrank two forms, as r²SCAN puts rutile above anatase, and hcp Co above bcc.", "Sm is calculated as trivalent, with its 4f electrons held in the core, so their moment and levels are left out. Its PAW file is pslibrary's, regenerated with an added f projector that was set by agreement with VASP.", "r²SCAN puts the magnetic metals Cr, Fe and Co too low in energy beside many of their compounds, so one that has been made can seem unstable, most of all where that element is among its competing phases.", "r²SCAN can give a metal moments that are too large, or that the real one lacks, and can choose the wrong order."], "caution": "The crystal's structure or ground state is in some doubt; see the notes after the results.", "values": {"mean_charges_e": {"Sm": 1.63, "Fe": 0.49, "B": -0.53}, "mean_basin_volumes_Å3": {"Sm": 14.8, "Fe": 10.1, "B": 8.8}}, "structure": {"cell": {"a": 5.962, "b": 11.552, "c": 3.487}, "sites": [["Sm", "4g", 0.126, 0.1505, 0], ["Fe", "4g", 0.1267, 0.4172, 0], ["B", "4h", 0.0223, 0.6887, 0.5], ["B", "4h", 0.1115, 0.5459, 0.5], ["B", "4h", 0.1411, 0.9668, 0.5], ["B", "4h", 0.2223, 0.8178, 0.5]], "relaxed_in": "r²SCAN", "starting_structure": "a measured one from the Crystallography Open Database"}, "ground_state": {"method": "r²SCAN", "program": "our DFT code", "energy_above_hull_meV_per_atom": 34, "magnetic_order_without_4f_moments": "ferromagnetic", "kind_of_order_is_decided_in_this_method": false}, "notes_on_the_results": {"notes": ["The remaining notes are on the crystal's structure and ground state.", "Another structure of this formula, one built by analogy with a form of SmNiB₄, in space group I4/mmm, lies 6 meV per atom below the crystal.", "The magnetic order is undecided, since the lowest states are too close to rank with confidence."]}, "run_times": {"this_property": ["Our DFT code, r²SCAN single point with Bader charges (24 atoms, 360 k-points, spin-polarised): 50 s on 16 vCPUs (AMD EPYC)."]}}